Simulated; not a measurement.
{"formula": "La3Ag4Au2", "space_group": "C2/m", "property": "Bader charges", "method": {"name": "r²SCAN, with Bader's analysis of the density", "program": "our DFT code", "known_error": "In our tests on over 100 crystals, our DFT code's and VASP's mean charges of an element differed by 0.01 e in the median, and by about 0.3 e at most, in perchlorates, where our DFT code's match a calculation with all the electrons."}, "notes": ["A Bader charge is not an oxidation state: in a salt it's usually smaller, and in an alloy it also counts how the atoms share the space.", "Our own script averages the atoms' charges, and gives any maximum of the density on a bond between two like atoms of a non-metal or metalloid to those atoms.", "Electrons between the atoms, as in an electride, count as an atom's unless the density has a maximum there.", "The values leave out spin–orbit coupling."], "caution": "The crystal's structure or ground state is in some doubt; see the notes after the results.", "values": {"mean_charges_e": {"La": 1.54, "Ag": -0.6, "Au": -1.11}, "mean_basin_volumes_Å3": {"La": 22.9, "Ag": 23.9, "Au": 28.1}}, "structure": {"cell": {"a": 11.194, "b": 4.742, "c": 9.103, "beta": 114.15}, "sites": [["La", "2a", 0, 0, 0], ["La", "4i", 0.3273, 0, 0.3424], ["Ag", "4i", 0.0425, 0, 0.3797], ["Ag", "4i", 0.2761, 0, 0.9439], ["Au", "4i", 0.3944, 0, 0.7281]], "relaxed_in": "r²SCAN", "starting_structure": "a calculated one from the Alexandria database"}, "ground_state": {"method": "r²SCAN", "program": "our DFT code", "energy_above_hull_meV_per_atom": 34, "magnetic_order": "none"}, "notes_on_the_results": {"notes": ["The remaining notes are on the crystal's structure and ground state.", "The crystal lies 34 meV per atom above another structure of this formula, one from our own calculations in space group P-62m."]}, "run_times": {"this_property": ["Our DFT code, r²SCAN single point with Bader charges (9 atoms, 432 k-points): 17 s on 16 vCPUs (AMD EPYC)."]}}